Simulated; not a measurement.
{"formula": "RbSbS2", "space_group": "P-1", "property": "electronic permittivity and Born charges", "method": {"name": "HSE06 perturbation theory, with the ions held, on the structure from r²SCAN+rVV10", "program": "dft", "known_error": "In our tests of HSE06 on 19 crystals without moments, the electronic permittivity was typically 2% from the measured one, and at worst 35% too low."}, "notes": ["The indices and the reflectance, at normal incidence, hold well below the gap and above the vibrations, and the polarisability is by Clausius and Mossotti's relation. A single permittivity is a mean over directions, and the single index and the reflectance follow from the mean electronic permittivity. The principal indices are listed lowest first, and the birefringence is their spread.", "Tensors have x along a and y in the plane of a and b, and a Born tensor is that of the atom at its site's listed position, with a row for each direction of the field. An element's sites are numbered in the structure's order.", "The structure's stability wasn't tested in HSE06.", "The values leave out spin–orbit coupling.", "The remaining notes are on the crystal's structure and ground state.", "A measured crystal that otherwise matches it is reported with a distortion to a lower symmetry, which the calculated one lacks.", "The gap in r²SCAN+rVV10 is typically 20 to 30% too narrow, by our tests."], "caution": "The crystal's structure or ground state is in some doubt; see the notes after the results.", "structure": {"cell": {"a": 6.45, "b": 6.467, "c": 12.095, "alpha": 101.11, "beta": 99.47, "gamma": 103.97}, "sites": [["Rb", "2i", 0.1702, 0.4361, 0.3466], ["Rb", "2i", 0.2118, 0.8907, 0.0778], ["Sb", "2i", 0.2843, 0.9877, 0.5868], ["Sb", "2i", 0.3051, 0.4161, 0.8463], ["S", "2i", 0.2611, 0.0235, 0.8179], ["S", "2i", 0.2915, 0.3754, 0.6239], ["S", "2i", 0.3056, 0.4226, 0.0922], ["S", "2i", 0.3285, 0.983, 0.3665]], "relaxed_in": "r²SCAN+rVV10", "starting_structure": "a calculated one from the Materials Project"}, "values": {"electronic_permittivity": 5.03, "refractive_index": 2.24, "principal_refractive_indices": [2.028, 2.066, 2.591], "birefringence": 0.562, "reflectance_below_the_gap": 0.147, "electronic_polarisability_Å3_per_formula_unit": 16.0, "electronic_permittivity_tensor": [[4.41, -0.1, -0.56], [-0.1, 4.18, 0.4], [-0.56, 0.4, 6.5]], "born_charges_e": [{"site": "Rb1", "mean": 1.36, "tensor": [[1.35, 0.07, 0.03], [0.11, 1.5, -0.05], [0, -0.15, 1.22]]}, {"site": "Rb2", "mean": 1.35, "tensor": [[1.34, 0.05, -0.02], [-0.01, 1.29, -0.09], [0.02, -0.07, 1.43]]}, {"site": "Sb1", "mean": 2.78, "tensor": [[2.75, -0.41, -1.17], [-0.64, 1.4, 0.32], [-2.04, 0.34, 4.2]]}, {"site": "Sb2", "mean": 2.7, "tensor": [[1.06, 0.17, -0.28], [0.44, 1.84, 0.77], [0.49, 1.0, 5.21]]}, {"site": "S1", "mean": -2.15, "tensor": [[-1.23, 0.03, 0.65], [0.22, -2.19, -0.23], [0.72, -0.65, -3.04]]}, {"site": "S2", "mean": -2.08, "tensor": [[-1.17, 0.66, 0.31], [0.28, -1.82, -0.37], [0.51, -0.76, -3.25]]}, {"site": "S3", "mean": -2.05, "tensor": [[-1.71, -0.32, 0.17], [-0.77, -1.23, -0.34], [-0.91, -0.1, -3.21]]}, {"site": "S4", "mean": -1.92, "tensor": [[-2.4, -0.25, 0.31], [0.37, -0.79, -0.01], [1.21, 0.39, -2.56]]}]}, "ground_state": {"method": "r²SCAN+rVV10", "program": "dft", "energy_above_hull_meV_per_atom": 0, "magnetic_order": "none"}, "notes_on_the_results": {"notes": ["The remaining notes are on the crystal's structure and ground state.", "Only estimates put some other structures of this formula higher, so one may still be lower. They rest partly on a stored DFT result in the DFT code's r²SCAN, shifted by a fit to the scale of the DFT code's r²SCAN+rVV10, and partly on a structure that a learned potential relaxed, and DFT didn't."]}, "run_times": {"this_property": ["HSE06 single point (16 atoms, 18 k-points): 30 s on 16 vCPUs (Intel Xeon).", "HSE06 DFPT permittivity and Born charges with their ground state (16 atoms, 18 k-points, further k-points of its own for the field's response): 2.7 min on 32 vCPUs (Intel Xeon).", "Together these used 94 vCPU-minutes."]}}